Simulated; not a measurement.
{"formula": "CuIn5Se8", "space_group": "C2", "property": "electric field gradients and quadrupole couplings", "method": {"name": "r²SCAN+rVV10", "program": "dft", "known_error": "In our tests on 74 crystals, 83 quadrupole couplings of various elements lay typically 10% from the measured ones, and within 25% four times in five, though small ones can be far off."}, "notes": ["The gradients are for atoms at rest. Vzz is the tensor's principal value of largest size. A coupling is the size of eQVzz/h, for the isotope's tabulated quadrupole moment Q (Stone, IAEA, INDC(NDS)-0833, 2021). A site's number counts its element's sites in the structure's order.", "Spin–orbit coupling is left out, which can move the gradients at and beside In. In our tests it moved some heavy elements' by next to nothing, and Bi's in Bi₂Se₃ by over half.", "The remaining notes are on the crystal's structure and ground state.", "r²SCAN+rVV10 puts Cu's and Ag's filled d levels too high, so such a compound's gap is typically 0.6 to 1.1 eV too narrow, and can close."], "caution": "Some of these results are doubtful; see the notes after them.", "values": {"sites": {"Cu": {"Vzz_1e21_V_per_m2": -0.55, "asymmetry": 0.82, "Vzz_axis": "at 39° to its shortest bond (to Se)", "isotope": "63Cu", "quadrupole_coupling_size_MHz": 2.9, "highest_NQR_line_MHz": 1.61}, "In1": {"Vzz_1e21_V_per_m2": -7.47, "asymmetry": 0.81, "isotope": "115In", "quadrupole_coupling_size_MHz": 139, "highest_NQR_line_MHz": 21.9}, "In2": {"Vzz_1e21_V_per_m2": -6.99, "asymmetry": 0.9, "isotope": "115In", "quadrupole_coupling_size_MHz": 131, "highest_NQR_line_MHz": 20.2}, "In3": {"Vzz_1e21_V_per_m2": -0.87, "asymmetry": 0.62, "isotope": "115In", "quadrupole_coupling_size_MHz": 16.3, "highest_NQR_line_MHz": 2.62}, "In4": {"Vzz_1e21_V_per_m2": -7.06, "asymmetry": 0.88, "isotope": "115In", "quadrupole_coupling_size_MHz": 132, "highest_NQR_line_MHz": 20.5}, "Se1": {"Vzz_1e21_V_per_m2": -13.5, "asymmetry": 0.33}, "Se2": {"Vzz_1e21_V_per_m2": -24.1, "asymmetry": 0.34}, "Se3": {"Vzz_1e21_V_per_m2": -25.4, "asymmetry": 0.22}, "Se4": {"Vzz_1e21_V_per_m2": -14.2, "asymmetry": 0.23}}}, "structure": {"cell": {"a": 8.155, "b": 11.553, "c": 8.146, "beta": 90.07}, "sites": [["Cu", "2a", 0, 0, 0], ["In", "2a", 0, 0.4875, 0], ["In", "2b", 0, 0.0085, 0.5], ["In", "2b", 0, 0.4973, 0.5], ["In", "4c", 0.239, 0.2478, 0.2379], ["Se", "4c", 0.0221, 0.6352, 0.2479], ["Se", "4c", 0.0255, 0.1273, 0.7659], ["Se", "4c", 0.2325, 0.8712, 0.0234], ["Se", "4c", 0.2473, 0.8607, 0.4779]], "relaxed_in": "r²SCAN+rVV10", "starting_structure": "a guess, made by putting other elements into another crystal's structure, and relaxing or resizing it with learned potentials"}, "ground_state": {"method": "r²SCAN+rVV10", "program": "dft", "energy_above_hull_meV_per_atom": 0, "magnetic_order": "none"}, "notes_on_the_results": {"notes": ["By Löwdin's projections, Cu's d orbitals hold 9.81 electrons, and dxy + dx²−y² − (dxz + dyz)/2 − dz² is −0.01, with z along the axis of Vzz. These counts move charge from anions to cations, so they compare only between sites with like neighbours, and to about 0.03 electron. A positive imbalance makes Vzz more positive, but uneven p orbitals, which aren't counted, often outweigh it.", "Where the asymmetry is near 1, Vzz's sign and axis say little."]}, "run_times": {"this_property": ["r²SCAN+rVV10 single point with electric field gradients (14 atoms, 128 k-points): 25 s on 16 vCPUs (AMD EPYC).", "r²SCAN+rVV10 single point (14 atoms, 128 k-points): 33 s on 16 vCPUs (AMD EPYC).", "Together these used 15 vCPU-minutes."]}}